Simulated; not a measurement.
{"formula": "AgMg2WO6", "space_group": "P2_1/c", "property": "effective masses", "method": {"name": "r²SCAN without spin–orbit coupling or phonons, as the bare bands' conductivity masses, averaged over each edge's carriers at 300 K", "program": "The DFT code and BoltzTraP2 26.3.1", "known_error": "We have no test on magnets or on bands as narrow as its holes', whose masses depend strongly on the functional, and whose real carriers often hop as small polarons."}, "notes": ["A carrier's mass is the harmonic mean over directions.", "The distance to the next band is the least at one k-point, among the states within 0.1 eV of the edge.", "The moments are held in their order, which a real crystal may have lost at 300 K. Another order, even of nearly the same energy, can halve or double a heavy mass.", "The remaining notes are on the crystal's structure and ground state.", "r²SCAN can choose the wrong magnetic order, or give one to a crystal that really has none."], "caution": "Some of these results are doubtful; see the notes after them.", "values": {"electron_mass_mₑ": 2.4, "electron_masses_by_direction_mₑ": {"at 4° from a": 1.4, "along b": 2.3, "at 4° from the normal to the ab plane": 17}, "electron_density_of_states_mass_mₑ": 6.6, "effective_density_of_conduction_states_at_300_K_per_cm3": 4.3e+20, "distance_to_the_next_conduction_band_of_its_spin_eV": 0.0, "hole_mass_mₑ": 6.5, "hole_masses_by_direction_mₑ": {"along b": 2.8, "at 15° from a": 17, "at 15° from the normal to the ab plane": 26}, "hole_density_of_states_mass_mₑ": 13, "effective_density_of_valence_states_at_300_K_per_cm3": 1.2e+21, "distance_to_the_next_valence_band_of_its_spin_eV": 0.0}, "structure": {"cell": {"a": 5.133, "b": 5.313, "c": 9.688, "beta": 121.1}, "sites": [["Ag", "2a", 0, 0, 0], ["Mg", "4e", 0.2109, 0.0276, 0.713], ["W", "2d", 0.5, 0, 0.5], ["O", "4e", 0.1547, 0.1683, 0.4744], ["O", "4e", 0.2132, 0.729, 0.3731], ["O", "4e", 0.4516, 0.1505, 0.3093]], "relaxed_in": "r²SCAN", "starting_structure": "a calculated one from the Materials Project"}, "ground_state": {"method": "r²SCAN", "program": "dft", "energy_above_hull_meV_per_atom": 111, "magnetic_order": "antiferromagnetic"}, "notes_on_the_results": {"notes": ["The gap of these bands, 0.56 eV, is well under HSE06's, 1.74, so their edges may be other states than the real ones, or have other shapes.", "The magnetic cell is twice as large as the crystal's primitive cell. That folds the bands, so the next band can be the same one, brought from another wavevector.", "The remaining notes are on the crystal's structure and ground state.", "Another structure of this formula, one from the Materials Project in space group P1, lies 14 meV per atom below the crystal.", "Without a U, the gap in r²SCAN of a compound with moments on an open d shell can be several times too narrow."]}, "run_times": {"this_property": ["r²SCAN single point with band energies, 7 runs (40 atoms, 200 k-points, spin-polarised): from 1.7 min (bands at 320 k-points) to 5.3 min (bands at 267 k-points) on 16 vCPUs, summing to 21 min.", "BoltzTraP2, band interpolation and Boltzmann transport (40 atoms, 8 bands, 646 irreducible k-points): 18 s on 4 vCPUs (AMD EPYC).", "Together these used 5.7 vCPU-hours."]}}